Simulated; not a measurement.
{"formula": "CsCo2As2", "space_group": "I4/mmm", "property": "Bader charges", "method": {"name": "r²SCAN, with Bader's analysis of the density", "program": "our DFT code", "known_error": "In our tests on over 100 crystals, our DFT code's and VASP's mean charges of an element differed by 0.01 e in the median, and by about 0.3 e at most, in perchlorates, where our DFT code's match a calculation with all the electrons."}, "notes": ["A Bader charge is not an oxidation state: in a salt it's usually smaller, and in an alloy it also counts how the atoms share the space.", "Our own script averages the atoms' charges, and gives any maximum of the density on a bond between two like atoms of a non-metal or metalloid to those atoms.", "Electrons between the atoms, as in an electride, count as an atom's unless the density has a maximum there."], "values": {"mean_charges_e": {"Cs": 0.72, "Co": 0.13, "As": -0.49}, "mean_basin_volumes_Å3": {"Cs": 32.5, "Co": 12.9, "As": 24.5}}, "structure": {"cell": {"a": 3.778, "c": 15.041}, "sites": [["Cs", "2a", 0, 0, 0], ["Co", "4d", 0, 0.5, 0.25], ["As", "4e", 0, 0, 0.336]], "relaxed_in": "r²SCAN", "starting_structure": "a calculated one from the Materials Project"}, "ground_state": {"method": "r²SCAN", "program": "our DFT code", "energy_above_hull_meV_per_atom": 0, "magnetic_order": "none"}, "run_times": {"this_property": ["Our DFT code, r²SCAN single point with Bader charges (5 atoms, 800 k-points): 21 s on 4 vCPUs (Intel Xeon)."]}}